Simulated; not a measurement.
{"formula": "La3SnO", "space_group": "Pm-3m", "property": "relaxed structure and formation energy", "method": {"name": "r²SCAN+rVV10", "program": "dft", "known_error": "On compounds with a large volume per atom in our tests, it missed measured formation enthalpies by 0.06 eV per atom and volumes by 1.7% on average. Its competing phases and elements may have used one too. Put on one zero, their energies agreed within 0.13 meV per atom in nine of ten, but about one magnetic run in fifty ended in another state."}, "notes": ["A learned potential took the relaxation's first steps, and DFT finished it. No distortion of lower symmetry was looked for, except any that an order of spins or orbitals brings, so the crystal may be unstable against one.", "The values with spin–orbit coupling rest on a further run, with no atom moved. All the others leave it out.", "The hull is built from a list of measured and predicted phases of these elements, in the same method. Most of those were relaxed by a learned potential and then loosely by DFT, which in a few left the potential's cell as it was.", "The states at the Fermi level are averaged over about 0.1 eV.", "The formation energy is relative to double hcp La, grey Sn and O₂ molecules.", "Our list of phases has no other structure of this formula, so none was compared."], "structure": {"cell": {"a": 5.036}, "sites": [["La", "3c", 0, 0.5, 0.5], ["Sn", "1a", 0, 0, 0], ["O", "1b", 0.5, 0.5, 0.5]], "relaxed_in": "r²SCAN+rVV10", "before_relaxation": {"source": "a calculated one from the Alexandria database", "space_group": "Pm-3m", "cell": {"a": 5.066}, "sites": [["La", "3c", 0, 0.5, 0.5], ["Sn", "1a", 0, 0, 0], ["O", "1b", 0.5, 0.5, 0.5]]}}, "values": {"formation_energy_eV_per_atom": -1.724, "energy_above_hull_meV_per_atom": 0, "cohesive_energy_eV_per_atom": 5.52, "band_gap_eV": 0.0, "states_at_fermi_level_per_eV_per_atom": 0.89, "unenhanced_sommerfeld_coefficient_mJ_per_K2_per_mol_of_atoms": 2.11, "density_g_per_cm3": 7.17, "volume_Å3_per_atom": 25.54, "magnetic_order": "none", "formation_energy_with_spin_orbit_eV_per_atom": -1.724, "band_gap_with_spin_orbit_eV": 0.0, "states_at_fermi_level_with_spin_orbit_per_eV_per_atom": 0.9, "dimensions_of_bonding": 3, "is_polar": false, "nearest_neighbours_Å": {"La–O": 2.52, "La–Sn": 3.56}, "neighbours": {"La": "2 O at 2.52 Å (180° apart), 8 La at 3.56 Å and 4 Sn at 3.56 Å", "Sn": "12 La at 3.56 Å [cuboctahedron]", "O": "6 La at 2.52 Å [OLa₆ octahedron]"}, "lowest_mixture_of_other_formulas": [{"formula": "La5Sn3O", "space_group": "I4/mcm", "share_of_atoms": 0.36, "formation_energy_eV_per_atom": -1.453, "structure_is_by_analogy": true}, {"formula": "LaO", "space_group": "Fm-3m", "share_of_atoms": 0.32, "formation_energy_eV_per_atom": -3.13, "structure_is_from": "the Materials Project"}, {"formula": "La3Sn", "space_group": "Pm-3m", "share_of_atoms": 0.32, "formation_energy_eV_per_atom": -0.581, "structure_is_from": "the Materials Project"}], "energy_above_that_mixture_meV_per_atom": -13}, "notes_on_the_results": {"notes": ["The relaxed crystal is itself among the listed phases, one from Alexandria.", "No lower state came from starting with parallel or opposed spins."]}, "run_times": {"relaxation_and_ground_state": ["The learned potential PET-MAD, first guess at the structure, which DFT may not use (5 atoms): 8 s on 4 vCPUs (Intel Xeon).", "r²SCAN+rVV10 single point, 10 runs: from 7 s (5 atoms, 256 k-points, spin-polarised, light settings) to 31 s (10 atoms, 128 k-points, spin-polarised, light settings) on 4 vCPUs (Intel Xeon), summing to 2.1 min.", "r²SCAN+rVV10 relaxation (5 atoms, 500 k-points, 4 steps): 12 s on 4 vCPUs (Intel Xeon Platinum 8259CL).", "r²SCAN+rVV10 single point with band energies (5 atoms, 500 k-points, bands at 78 k-points): 7 s on 4 vCPUs (AMD EPYC 9R14).", "r²SCAN+rVV10 single point with density of states (5 atoms, 128 k-points, 1,024-point k-mesh for the density of states): 6 s on 4 vCPUs (Intel Xeon 6975P-C).", "r²SCAN+rVV10+SOC single point with density of states (5 atoms, 128 k-points, 1,024-point k-mesh for the density of states): 14 s on 4 vCPUs (AMD EPYC 9R45).", "Together these used 12 vCPU-minutes."]}}